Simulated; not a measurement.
{"formula": "Cs2ZnGe3Te8", "space_group": "P2_12_12_1", "property": "relaxed structure and ground state", "method": {"name": "r²SCAN", "program": "dft", "spin_orbit_shift_from": {"band gap": "r²SCAN+SOC", "formation energy": "r²SCAN+SOC"}, "in_general": "The crystal is relaxed with density functional theory in a plane-wave PAW code, using r²SCAN, a meta-GGA functional, with spin. DFT starts from a learned potential's guess (PET-MAD or PET-OMat) where that lies near the starting structure, and from the starting structure too where the guess goes far. A few collinear magnetic orders are tried wherever a moment survives, and the relaxation keeps the starting symmetry unless such an order lowers it. All this is at 0 K, for perfectly ordered crystals, without zero-point energy, spin–orbit coupling, a Hubbard U or long-range dispersion forces."}, "structure": {"cell": {"a": 8.253, "b": 13.649, "c": 19.028}, "sites": [["Cs", "4a", 0.2463, 0.1166, 0.4485], ["Cs", "4a", 0.2535, 0.8086, 0.3504], ["Zn", "4a", 0.0098, 0.0013, 0.1528], ["Ge", "4a", 0.0038, 0.5152, 0.847], ["Ge", "4a", 0.2381, 0.5623, 0.5191], ["Ge", "4a", 0.238, 0.5575, 0.177], ["Te", "4a", 0.0074, 0.8922, 0.5458], ["Te", "4a", 0.01, 0.8958, 0.7621], ["Te", "4a", 0.0181, 0.1203, 0.264], ["Te", "4a", 0.024, 0.1173, 0.04], ["Te", "4a", 0.2403, 0.3738, 0.548], ["Te", "4a", 0.2396, 0.3779, 0.3438], ["Te", "4a", 0.2456, 0.1282, 0.6531], ["Te", "4a", 0.2379, 0.3693, 0.1479]], "relaxed_in": "r²SCAN", "starting_structure": "a measured one from the Crystallography Open Database", "before_relaxation": {"space_group": "P2_12_12_1", "cell": {"a": 8.134, "b": 13.114, "c": 18.826}, "sites": [["Cs", "4a", 0.2474, 0.1158, 0.4498], ["Cs", "4a", 0.2467, 0.8198, 0.3487], ["Zn", "4a", 0.0118, 0.0002, 0.1543], ["Ge", "4a", 0.004, 0.5141, 0.847], ["Ge", "4a", 0.2366, 0.57, 0.517], ["Ge", "4a", 0.2428, 0.5558, 0.1761], ["Te", "4a", 0.0087, 0.8841, 0.5472], ["Te", "4a", 0.0134, 0.8905, 0.7621], ["Te", "4a", 0.0201, 0.1203, 0.268], ["Te", "4a", 0.0296, 0.1245, 0.0426], ["Te", "4a", 0.2394, 0.3754, 0.5457], ["Te", "4a", 0.2402, 0.3736, 0.3427], ["Te", "4a", 0.2434, 0.1342, 0.6518], ["Te", "4a", 0.2457, 0.3614, 0.1473]]}}, "values": {"volume_Å3_per_atom": 38.28, "density_g_per_cm3": 4.86, "formation_energy_eV_per_atom": -0.505, "cohesive_energy_eV_per_atom": 2.84, "band_gap_eV": 0.8, "least_direct_gap_eV": 0.8, "formation_energy_with_spin_orbit_eV_per_atom": -0.502, "band_gap_with_spin_orbit_eV": 0.76, "magnetic_order": "none"}, "measured": ["Measured at an unlisted temperature: a = 8.134 Å, b = 13.114 Å and c = 18.826 Å (Morris et al., Chemistry of Materials, 2013; COD 4001808). The relaxed volume is 6.7% larger. In the measured cell, the relaxed fractional coordinates put every atom within 0.16 Å of its measured place. One Cs atom's nearest Cs in the measured crystal lies at 4.32 Å, and in the relaxed one those two lie 4.60 Å apart. Either the calculation or the measurement may be at fault, since published coordinates are often much less sure than the cell."], "notes_on_the_results": {"notes": ["Relaxed Cs₂ZnGe₃Te₈: space group P2_12_12_1, 56 atoms in the primitive cell, 38.28 Å³ per atom, 4.86 g/cm³", "Neighbours: Cs1 has 9 Te at 3.90 to 4.18 Å. Cs2 has 9 Te at 3.85 to 4.39 Å [1 more Te at 4.79 Å]. Zn has 4 Te (1 at 2.66, 2 at 2.67 and 1 at 2.68 Å) [ZnTe₄ tetrahedron, angles 100 to 115°]. Ge1, Ge2 and Ge3 have 4 Te at 2.54 to 2.64 Å [GeTe₄ tetrahedron, angles 99 to 116°]. Te1 and Te5 have 2 Ge at 2.62 to 2.64 Å (81 to 101° apart) and 3 Cs at 3.97 to 4.39 Å. Te2 and Te8 have 2 Ge at 2.61 to 2.64 Å (81 to 99° apart) and 2 Cs at 4.08 to 4.28 Å. Te3 and Te7 have 1 Ge at 2.54 to 2.57 Å, 1 Zn at 2.67 to 2.68 Å (Ge–Te–Zn 97 to 102°) and 2 Cs at 3.85 to 4.05 Å. Te4 has 1 Ge at 2.55 Å, 1 Zn at 2.67 Å (Ge–Te–Zn 98°) and 3 Cs (1 at 4.05, 1 at 4.10 and 1 at 4.17 Å). Te6 has 1 Ge at 2.57 Å, 1 Zn at 2.66 Å (Ge–Te–Zn 106°) and 1 Cs at 4.09 Å. The shortest Ge–Ge distance is 3.43 Å and Zn–Ge 3.91 Å.", "Formation energy: −0.505 eV per atom, from bcc Cs (space group Im-3m), hcp Zn (space group P6_3/mmc), Ge (space group Fd-3m) and trigonal Te (space group P3_121).", "Magnetism: no moments survive from a start with parallel spins.", "Band gap (r²SCAN): 0.80 eV, direct, at a point near k = (0, 0.17, 0). Here k is in the reciprocal axes of the conventional cell.", "Band gap in r²SCAN, with spin–orbit coupling: 0.76 eV, against 0.80 eV without it. With it the gap is direct, or nearly so.", "In r²SCAN the coupling raises the formation energy by 0.003 eV per atom, to −0.502."]}, "run_times": {"this_calculation": ["The learned potential PET-MAD, first guess at the structure, which DFT may not use (56 atoms): 23 s on 4 vCPUs (AMD EPYC).", "r²SCAN single point, 3 runs (56 atoms): from 49 s (8 k-points) to 2.1 min (6 k-points, spin-polarised) on 16 vCPUs, summing to 4.2 min.", "r²SCAN relaxation, 2 runs (56 atoms): 89 s (24 k-points, 2 steps) and 8.7 min (12 k-points, 10 steps) on 16 vCPUs.", "r²SCAN single point with band energies, 2 runs (56 atoms, 12 k-points): 2.0 min (bands at 11 k-points) and 2.9 min (bands at 40 k-points) on 16 vCPUs.", "r²SCAN+SOC single point with band energies (56 atoms, 8 k-points, bands at 15 k-points): 12 min on 16 vCPUs (Intel Xeon).", "Together these used 8.3 vCPU-hours."]}}